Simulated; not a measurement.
{"formula": "AcAg3F8", "space_group": "Cm", "property": "altermagnetism and spin splitting", "method": {"name": "r²SCAN", "program": "dft", "known_error": "Its classing of a given order agreed with a second analysis for all 137 antiferromagnets in our tests, so it is as sure as the calculated order and structure."}, "notes": ["The values leave out spin–orbit coupling.", "The remaining notes are on the crystal's structure and ground state.", "r²SCAN can choose the wrong magnetic order, or give one to a crystal that really has none."], "caution": "The crystal's structure or ground state is in some doubt; see the notes after the results.", "values": {"is_altermagnet": false, "largest_spin_moment_within_a_sphere_μB": 0.42}, "structure": {"cell": {"a": 14.671, "b": 4.169, "c": 6.61, "beta": 91.48}, "sites": [["Ag", "2a", 0, 0, 0], ["Ag", "2a", 0.1322, 0, 0.4531], ["Ag", "2a", 0.2812, 0, 0.0113], ["Ac", "2a", 0.855, 0, 0.5531], ["F", "2a", 0.0274, 0, 0.6993], ["F", "2a", 0.1361, 0, 0.0783], ["F", "2a", 0.2345, 0, 0.6998], ["F", "2a", 0.3364, 0, 0.3217], ["F", "2a", 0.4095, 0, 0.7237], ["F", "2a", 0.7007, 0, 0.4044], ["F", "2a", 0.8551, 0, 0.9515], ["F", "2a", 0.9837, 0, 0.3099]], "relaxed_in": "r²SCAN", "starting_structure": "a calculated one from the Alexandria database"}, "ground_state": {"method": "r²SCAN", "program": "dft", "energy_above_hull_meV_per_atom": 88, "magnetic_order": "antiferromagnetic"}, "notes_on_the_results": {"notes": ["In the calculated order, spins are parallel out to 3.53 Å, and opposed in all of the Ag2–Ag3 pairs at 3.69 Å and in half of the Ag1–Ag3 pairs at 3.83 Å. An element's sites are numbered as they come in the structure. The real crystal's pattern can be another.", "It isn't an altermagnet, since a translation takes one spin's atoms to the other's, which makes the two spins' bands the same at every k-point. None of the orders that were searched is one.", "The remaining notes are on the crystal's structure and ground state.", "Without a U, the gap in r²SCAN of a compound with moments on an open d shell can be several times too narrow."]}}